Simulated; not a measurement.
{"formula": "TiV3Ru4", "space_group": "Pmmm", "property": "magnetocrystalline anisotropy and orbital moments", "method": {"name": "r²SCAN with spin–orbit coupling, in the projected form, by second variation, summed by tetrahedra", "program": "dft", "known_error": "On 20 ferromagnetic metals in our tests, given their measured structures and orders, it had the measured easy direction for 16 and the anisotropy constant within a factor of two for 10, but another order can reverse its sign. r²SCAN has no unique form for spins that can tilt. On 60 random magnets with small cells, in the DFT code but with smearing, older PAW data and coarser k-meshes, the spin–orbit part in its multicollinear form, which we trust less, differed from the projected form's by a median of 21%, and had the other sign for 6. In the projected form, second variation came within 10% of self-consistent runs for 56 of the 58 of those that had both."}, "notes": ["The anisotropy is for 0 K, and includes the dipolar energy. We haven't tested the orbital moments against measurements.", "An element's sites are numbered as they come in the structure.", "The remaining notes are on the crystal's structure and ground state.", "r²SCAN can give a metal moments that are too large, or that the real one lacks, and can choose the wrong order."], "caution": "Some of these results are doubtful; see the notes after them.", "values": {"anisotropy_constant_MJ_per_m3": 0.023, "anisotropy_energy_meV_per_magnetic_atom": 0.0053, "easy_axis": "b", "hard_axis": "a", "direction_is_clear_of_the_k_point_error": false, "spin_magnetisation_T": 0.26, "orbital_moments_μB": {"spins along b": {"Ti": -0.005, "V1": -0.004, "V2": -0.007, "Ru1": 0.009, "Ru2": 0.016, "Ru3": 0.011}, "spins along c": {"Ti": -0.001, "V1": -0.005, "V2": -0.007, "Ru1": 0.007, "Ru2": 0.016, "Ru3": 0.013}}}, "structure": {"cell": {"a": 3.014, "b": 4.256, "c": 8.526}, "sites": [["Ti", "1a", 0, 0, 0], ["V", "1c", 0, 0, 0.5], ["V", "2r", 0, 0.5, 0.2546], ["Ru", "1f", 0.5, 0.5, 0], ["Ru", "1h", 0.5, 0.5, 0.5], ["Ru", "2s", 0.5, 0, 0.2516]], "relaxed_in": "r²SCAN", "starting_structure": "a calculated one from the Alexandria database"}, "ground_state": {"method": "r²SCAN", "program": "dft", "energy_above_hull_meV_per_atom": 26, "magnetic_order": "ferromagnetic"}, "notes_on_the_results": {"notes": ["Spin–orbit coupling is added to the collinear state by second variation. In r²SCAN the spin moments within atomic spheres are Ti 0.06, V1 0.92, V2 0.89, Ru1 −0.14, Ru2 −0.19, Ru3 −0.15 μB.", "The easiest direction comes out as b. Spins along c cost 0.0053 meV per magnetic atom more, and along a, the hardest, 0.0099. The barrier between the first two is K = 0.0232 MJ/m³, to within about 0.0329 from the k-points and how they are summed. K is too near its error, so which direction is easier isn't settled.", "In meV per magnetic atom, the energy along c less that along b is made of +0.0050 from spin–orbit coupling in second variation with smearing, −0.0007 from removing the smearing and +0.0010 from the dipolar fields between the atoms (without a sample's shape). Half the change in each element's spin–orbit energy is Ti −0.0001, V +0.0072, Ru −0.0024. That splits what two elements cause together equally between them, and would add up to the first part if second order were exact.", "Orbital moments are means over a site's atoms, projected on orthogonalised (Löwdin) atomic orbitals, in second variation, and positive where parallel to the atom's spin.", "The anisotropy field 2|K|/M would be 0.226 T and the hardness 0.66, but no field, magnetic hardness or energy product is given as a value, since K's sign isn't settled.", "The dipolar part is summed over the spin density of the run without spin–orbit coupling. It leaves out each atom's field on itself, taking an atom to be all the points that lie nearest to it. With touching spheres as the atoms, it would be +0.0011 meV per magnetic atom, in place of +0.0010.", "In its projected form, r²SCAN sees the spin density only along the direction that is being tested, so a tilt of the spins away from that direction has no exchange field.", "The finest k-mesh has 3,920 points. The directions' energies are summed on it by tetrahedra, which have no smearing but converge more slowly with the k-mesh. The density, the spin and orbital moments and the elements' shares have a Gaussian smearing of 0.1 eV. The PAW data and the cutoff, of 495 eV, are the defaults of the DFT code."]}, "run_times": {"this_property": ["r²SCAN single point (8 atoms, 490 k-points, spin-polarised): 29 s on 4 vCPUs (Intel Xeon).", "NumPy and SciPy, dipolar sum over the spin density: 4 s on 4 vCPUs (Intel Xeon).", "r²SCAN single point with force-theorem magnetic anisotropy, continued from the converged state (8 atoms, 490 k-points, 3,920-point k-mesh for the non-self-consistent bands, spin-polarised): 5.6 min on 4 vCPUs (Intel Xeon).", "Together these used 25 vCPU-minutes."]}}